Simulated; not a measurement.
{"fragment": "Si2H6", "formula": "Si2H6", "face": "δ-Ni₂Si(100)", "about": "Part of a network of reactions for the thermal atomic layer deposition of Ni2Si on itself. The slab was cut from the crystal at rev-vdW-DF2's lattice (a = 5.016, b = 3.715, c = 7.040 Å), and is 6.9 Å thick, with its lowest 44% of atoms held and Ni outermost. In rev-vdW-DF2 it had the lowest surface energy, by only 1 to 3%, of 57 endings of 9 low-index faces that aren't polar, each in its smallest cell, at chemical potentials midway between those of the film's equilibria with its two neighbouring solids. In rev-vdW-DF2's tests of this slab with Cl, CO and an adatom, a finer k-mesh than the energies' moved an energy of adsorption by up to 0.007 eV (0.5%), a wider cell (where the site was the same) by 0.009 eV (0.7%), and more held layers by 0.07 eV (5.0%), where the percentages are of those energies' mean size. The film is taken to be this form of the crystal, though it may grow in another, or be amorphous.", "method": "Plane-wave PAW DFT. rev-vdW-DF2 made the structures and vibrations, from starts that learned potentials proposed, and r²SCAN+rVV10, optB88-vdW and RPBE are single points on those structures. optB88-vdW is close kin to rev-vdW-DF2, so their agreement shows little, and RPBE has no dispersion, so it binds large fragments too weakly. A star marks what is adsorbed. Each fragment is alone in its cell on a clean face, where a film that grows is crowded and rough. Energies are electronic, with no zero-point energy unless they say so. The slab is Ni48Si24, with its lowest 32 atoms held, in a cell of 1.05 nm² by 22.5 Å, with a dipole correction. Its k-mesh is 2×2 shifted for structures and 3×3 for energies, which are extrapolated from a Gaussian smearing of 0.2 eV. Each energy had a search for lower electronic states. rev-vdW-DF2's also tested for a magnet, and the other methods have spin only where it found one. Free molecules and solids were relaxed in rev-vdW-DF2 too, in cells and meshes of their own, and each method has one cutoff for them and the slab. Atoms count as bonded within 1.22 times the sum of their covalent radii plus 0.1 Å, and hollows of different stacking aren't told apart. Wavenumbers are with the slab held still, so by the reduced mass the stretch of a bond to one of its atoms is too low, by up to about half where that atom is much the lighter.", "search": "The learned potential PET-MAD relaxed 40 starts, which were made by bringing the free molecule down onto the face, and as that could put its centre on the slab, 24 more that were docked. It then tried 16 changes to the lowest. Another learned potential relaxed 96 more starts. DFT relaxed 2 of the proposed structures.", "known_errors": ["Against 9 binding energies of H, O and small molecules on Ru, Rh and Ir, derived from measurements, the mean absolute error was 0.33 eV (29% of the mean size) in rev-vdW-DF2, 0.49 (43%) in r²SCAN+rVV10, 0.33 (29%) in optB88-vdW and 0.29 (25%) in RPBE. In rev-vdW-DF2, all of them were too strong. RPBE's error is mostly that of NH₃ and two alkanes, which it binds too weakly or not at all. In rev-vdW-DF2, 7 differences between them of over 0.2 eV (0.61 on average) were 25% off, and 100% had the right sign. So rev-vdW-DF2 missed our pass mark (0.2 eV and 25%, with differences under 50% off and 85% right in sign). Trends between faces are barely tested. No measured case had a halogen, a precursor or a large ligand, or was on Mo or a compound.", "A random 75 early fragments were searched again, about three times as hard and from another seed. In rev-vdW-DF2 that found a state over 0.1 eV lower (3% of a mean formation energy) in 6 of them, by at most 0.8 eV. The larger ones among them had had about 50 to 65 starts on PET-MAD, where later ones have 112."], "first_starts_that_became_something_else_on_PET-MAD": {"SiH3SiH2* + H*": 13, "SiH2SiH2* + 2 H*": 4, "SiH3* + SiH2* + H*": 3}, "adsorption_energy_eV": {"reaction": "Si2H6(g) → Si2H6*", "rev-vdW-DF2": -3.0, "r²SCAN+rVV10": -3.45, "optB88-vdW": -2.71, "RPBE": -2.06, "range": "1.39 eV, 50% of their mean size (0.74 eV without RPBE)", "signs": "agree"}, "formation_energy_eV": {"reaction": "2 SiH4(g) → Si2H6* + H2(g)", "rev-vdW-DF2": -2.89, "r²SCAN+rVV10": -3.32, "optB88-vdW": -2.58, "RPBE": -1.94, "range": "1.38 eV, 51% of their mean size (0.74 eV without RPBE)", "signs": "agree"}, "desorption": {"about": "Whole, by detailed balance with an ideal gas, assuming that every collision sticks with no barrier, on 15 sites a nm². It may react sooner. The adsorbate's atoms vibrate harmonically on a rigid slab, with imaginary modes and those under 50 cm⁻¹ raised to that, which understates the entropy of what is loosely bound.", "°C": [200, 300, 400], "rev-vdW-DF2_zero_point_change_on_adsorbing_eV": -0.04, "free_energy_of_adsorption_at_10_Pa_eV": {"rev-vdW-DF2": [-1.71, -1.43, -1.15], "r²SCAN+rVV10": [-2.16, -1.88, -1.6], "optB88-vdW": [-1.42, -1.14, -0.86], "RPBE": [-0.77, -0.49, -0.21]}, "log10_rate_constant_per_s": {"rev-vdW-DF2": [-14.2, -8.6, -4.7], "r²SCAN+rVV10": [-19.0, -12.5, -8.0], "optB88-vdW": [-11.1, -6.0, -2.5], "RPBE": [-4.2, -0.3, 2.4], "range": [14.8, 12.2, 10.4], "range_without_RPBE": [7.9, 6.5, 5.5]}}, "in_rev-vdW-DF2": {"bonded": "Si to 2 Ni (×2); H to 1 Ni (×4)", "bonds_to_the_slab_Å": {"Si1–Ni(s)": [2.29, 2.35], "H3–Ni(s)": [1.56], "H4–Ni(s)": [1.56], "Si5–Ni(s)": [2.29, 2.35], "H7–Ni(s)": [1.56], "H8–Ni(s)": [1.56]}, "own_bonds_Å": {"Si1–H2": 1.5, "Si1–H3": 1.75, "Si1–H4": 1.77, "Si1–Si5": 2.37, "Si5–H6": 1.5, "Si5–H7": 1.77, "Si5–H8": 1.75}, "bader_charge_e": 0.0, "bader_charges_e": {"Si1": 1.42, "H2": -0.63, "H3": -0.41, "H4": -0.38, "Si5": 1.42, "H6": -0.63, "H7": -0.38, "H8": -0.41}, "work_function_eV": {"clean": 4.95, "with_it": 4.82}, "d_band_centre_of_the_bonded_atoms_when_clean_eV": -1.48, "largest_move_of_a_slab_atom_Å": 0.41, "wavenumbers_cm-1": "147 170 208 270 281 381 390 405 420 422 598 602 641 670 880 882 975 976 1609 1610 1645 1650 2113 2121", "poses_and_their_eV_above_it_on_the_structures_mesh": [["Si to 2 Ni (×2); H to 1 Ni (×4)", 0.0], ["Si to 2 Ni; H to 1 Ni (×4); Si to 2 Ni and 1 Si", 0.74]], "structure_Å": "Si1 0.00 0.00 1.70; H2 0.66 -0.34 3.00; H3 -0.87 -1.51 1.59; H4 1.39 0.94 1.15; Si5 -1.72 1.63 1.70; H6 -2.09 2.27 3.00; H7 -0.86 3.07 1.14; H8 -3.18 0.68 1.59; Ni(s) 1.20 0.35 -0.29; Ni(s) -0.54 -1.50 0.07; Ni(s) -1.43 2.84 -0.29; Ni(s) -3.19 1.00 0.07"}, "run_times": ["a search for a fragment's poses with the learned potential PET-MAD (80 atoms): 359 s on 16 vCPUs (AMD EPYC).", "relaxations with a learned potential, and not DFT (80 atoms): 7 s on one shared H100.", "rev-vdW-DF2 relaxation of a slab, 3 runs (72 to 80 atoms): 23 to 65 s each on 16 vCPUs (AMD EPYC).", "rev-vdW-DF2 single point on a slab, with a search for lower electronic states, 3 runs (72 to 80 atoms): 21 to 278 s each on 16 vCPUs (AMD EPYC).", "r²SCAN+rVV10 single point on a slab, with a search for lower electronic states, 2 runs (72 to 80 atoms): 89 to 129 s each on 16 vCPUs (AMD EPYC).", "optB88-vdW single point on a slab, with a search for lower electronic states, 2 runs (72 to 80 atoms): 32 to 504 s each on 16 vCPUs (AMD EPYC, Intel Xeon).", "RPBE single point on a slab, with a search for lower electronic states, 2 runs (72 to 80 atoms): 26 to 29 s each on 16 vCPUs (AMD EPYC).", "rev-vdW-DF2 force constants of an adsorbate by finite differences in the DFT code, 2 runs (80 atoms): 302 to 806 s each on 16 vCPUs (AMD EPYC, Intel Xeon)."]}